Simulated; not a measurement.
{"material": "amorphous Hf₄₅Zr₂₃Si₁₈Al₁₄ oxynitride with 23% N", "nominal_atomic_percent": {"Al": 5.13, "Hf": 16.48, "N": 14.58, "O": 48.8, "Si": 6.59, "Zr": 8.42}, "how_its_cells_were_made": "The learned potential PET-MAD-S 1.6 cooled 6 melts of about 101 atoms (starting temperature 4000 to 4400 K) at 89 to 98 K/ps, with its pressure corrected to DFT's, to 45% of their starting temperature, and then to 300 K in a few ps. VASP, in r²SCAN+rVV10 without spin, then relaxed each glass's atoms and volume at 0 K. Springs kept the hot anions from pairing. So fast a quench leaves more disorder than a real glass has, and the composition may really crystallise or unmix.", "cell": "Number 4 of 6. One cell's values scatter about the glass's.", "atoms_in_the_cell": {"Al": 5, "Hf": 16, "N": 15, "O": 49, "Si": 7, "Zr": 9}, "structure": {"method": "A learned potential's quench, last relaxed in r²SCAN+rVV10 by our DFT code.", "cubic_cell_side_angstrom": 10.673, "positions_angstrom": {"Al": [[3.44, 4.16, 4.51], [9.13, 8.76, 6.18], [9.24, 5.77, 0.55], [10.59, 8.43, 1.09], [8.12, 5.79, 5.64]], "Hf": [[0.17, 0.73, 7.18], [4.61, 4.78, 1.39], [2.32, 6.75, 2.87], [7.73, 10.43, 1.57], [10.52, 1.01, 0.38], [8.68, 2.89, 6.54], [1.74, 3.63, 7.21], [3.96, 9.9, 3.97], [4.8, 1.47, 0.39], [1.66, 4.04, 0.41], [8.15, 0.47, 8.98], [3.3, 7.82, 6.45], [2.29, 1.62, 2.49], [0.42, 6.08, 5.43], [6.55, 0.04, 5.99], [6.56, 5.95, 9.73]], "N": [[4.62, 10.19, 10.19], [7.16, 1.98, 5.17], [2.26, 4.26, 9.07], [10.46, 2.84, 7.62], [2.01, 10.67, 3.86], [6.37, 1.32, 1.72], [10.01, 1.83, 4.96], [3.89, 6.14, 7.25], [5.88, 4.58, 8.2], [3.48, 2.96, 0.93], [4.07, 5.58, 3.41], [4.04, 8.29, 2.54], [10.63, 8.52, 9.93], [8.44, 1.36, 0.23], [4.73, 8.3, 5.12]], "O": [[9.38, 7.02, 6.06], [7.56, 9.17, 5.57], [8.53, 6.87, 9.76], [8.04, 9.45, 10.3], [1.82, 4.35, 5.27], [8.85, 8.96, 7.95], [1.5, 3.58, 2.48], [3.68, 2.54, 3.82], [9.3, 4.51, 1.79], [1.65, 7.59, 7.83], [9.35, 7.23, 1.63], [9.37, 4.56, 5.04], [9.91, 9.97, 1.6], [4.43, 3.9, 5.95], [1.46, 8.29, 1.84], [0.18, 1.52, 2.43], [6.0, 3.17, 10.45], [4.56, 5.79, 10.23], [8.44, 2.7, 3.0], [6.33, 10.3, 8.12], [7.77, 6.58, 3.92], [5.77, 0.06, 4.05], [10.17, 0.48, 9.08], [0.16, 5.54, 10.42], [6.56, 5.67, 1.02], [1.94, 7.34, 4.96], [1.84, 0.36, 0.68], [4.66, 1.99, 8.76], [8.66, 0.76, 7.01], [2.09, 1.62, 7.02], [6.02, 7.81, 9.2], [9.72, 8.48, 3.84], [4.1, 9.08, 7.89], [0.16, 2.88, 10.49], [10.54, 9.84, 5.89], [0.54, 5.77, 3.43], [8.46, 0.17, 3.45], [6.02, 3.74, 2.49], [8.46, 4.77, 7.32], [2.61, 5.74, 1.1], [2.57, 8.19, 10.03], [6.31, 5.79, 5.77], [0.53, 5.33, 7.3], [4.42, 0.32, 6.13], [7.27, 2.29, 8.27], [7.24, 8.56, 2.47], [1.67, 10.13, 8.26], [8.31, 4.5, 10.14], [3.97, 0.39, 2.08]], "Si": [[5.93, 3.06, 8.8], [9.01, 8.39, 9.44], [5.18, 5.1, 6.77], [8.53, 7.72, 3.04], [5.35, 9.24, 8.97], [8.52, 1.6, 4.18], [1.36, 8.69, 9.01]], "Zr": [[9.96, 4.52, 8.79], [3.57, 0.48, 7.85], [5.68, 2.08, 3.56], [10.66, 10.43, 3.81], [3.16, 9.39, 0.97], [10.33, 3.69, 3.34], [7.66, 3.21, 1.14], [2.94, 6.17, 9.13], [5.55, 7.16, 3.73]]}}, "density": {"method": "The volume that VASP's r²SCAN+rVV10 gave after the learned potential's quench.", "known_error": "It was 4% from the measured density (root mean square) in 45 oxide glasses and dense films.", "g_per_cm3": 6.83}, "thermal_conductivity": {"method": "Calculated by the harmonic theory of Allen and Feldman, in r²SCAN+rVV10 without spin, by our plane-wave PAW DFT code. That relaxed the cell's atoms again at its volume, to 0.003 eV/Å, and found its force constants by perturbation theory, at 500 eV and Γ. They were interpolated to 4×4×4 wavevectors, with the long-ranged forces of the Born charges. A mode's diffusivity sums its couplings to the others by the heat flux, and we gave that sum's delta function a Gaussian's standard deviation of 1.3 meV, which is four spacings of the lower half of the modes. The modes have Bose–Einstein statistics, and the structure is frozen at every temperature. Anharmonicity, the long free paths of sound waves, any electrons' heat and a film's interfaces are left out.", "known_error": "It usually reads low, and it failed its check on films. For about 55 bulk oxide glasses at room temperature, it gave a median 0.8 of the measured value, and 0.65 to 1.1 for eight in ten. About a quarter of those were measured as diffusivities, which we multiplied by our own heat capacities. For 19 oxide and nitride films the median was 0.8 too, but that range was 0.5 to 1.6, and it predicted the changes between one laboratory's films no better than assuming none. In–Zn and In–Ga–Zn oxides read 0.45 to 0.75, and no oxide of Hf or Zr could be checked. Other temperatures are nearly unchecked, and the cold values can be much lower still, as Si₃N₄'s was at 100 K.", "at_300_k_w_per_m_k": 0.821, "along_x_y_and_z_at_300_k_w_per_m_k": [0.835, 0.781, 0.848], "by_temperature_w_per_m_k": {"100 K": 0.377, "150 K": 0.537, "200 K": 0.662, "250 K": 0.754, "300 K": 0.821, "400 K": 0.908, "500 K": 0.957, "600 K": 0.987}}, "dielectric_response": {"method": "Perturbation theory in r²SCAN+rVV10 by our DFT code, on a shifted 2×2×2 mesh, with the ions' part from the harmonic modes at Γ. One soft mode can dominate that part in a cell.", "known_error": "These weren't themselves checked against measurements. In 356 oxide cells both constants were a median 2% above those of a method in VASP, whose static constant erred by about 25% against measured oxides. That one was 1.6 to 1.8 times too high for five of nine films with much La or Zr, and only 0.4 to 0.6 of the four highest measured constants, those of Nb₂O₅, SrTa₂O₆, LaLuO₃ and a bismuth borate.", "electronic_dielectric_constant": 4.62, "static_dielectric_constant": 19.2, "mean_born_charges_e": {"Al": 3.17, "Hf": 4.73, "N": -2.9, "O": -2.38, "Si": 3.47, "Zr": 4.89}}, "run_times": ["r²SCAN+rVV10 relaxation, perturbation theory with a field and Allen–Feldman sums in our DFT code (101 atoms): 709 s on 16 vCPUs (AMD EPYC)."]}